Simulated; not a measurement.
{"formula": "Sr3Mg7Pd4", "space_group": "C2/m", "property": "relaxed structure and formation energy", "method": {"name": "r²SCAN", "program": "dft", "known_error": "On alloys and other crystals with few anions or none in our tests, it missed measured formation enthalpies by 0.05 eV per atom and volumes by 1.5% on average. Its competing phases and elements may have used any of our builds. Put on one zero, their energies agreed within 0.13 meV per atom in nine of ten, but about one magnetic run in fifty ended in another state."}, "notes": ["A learned potential took the relaxation's first steps, and DFT finished it. No distortion of lower symmetry was looked for, except any that an order of spins or orbitals brings, so the crystal may be unstable against one.", "The hull is built from a list of measured and predicted phases of these elements, in the same method. Most of those were relaxed by a learned potential and then loosely by DFT, which in a few left the potential's cell as it was.", "In our tests the cohesive energies of 22 transition metals missed by 0.4 eV per atom on average, and a compound carries its elements' errors in proportion.", "The states at the Fermi level are averaged over about 0.1 eV.", "A label such as Sr1 counts that element's sites, in the structure's order.", "The formation energy is relative to fcc Sr (ferromagnetic in r²SCAN, unlike the real metal; the moments lower that metal by about 8 meV per Sr atom), hcp Mg and fcc Pd (ferromagnetic in r²SCAN, unlike the real metal; the moments lower that metal by about 10 meV per Pd atom).", "Our list of phases has no other structure of this formula, so none was compared."], "structure": {"cell": {"a": 16.8, "b": 4.471, "c": 10.656, "beta": 124.79}, "sites": [["Sr", "2a", 0, 0, 0], ["Sr", "4i", 0.3064, 0, 0.2939], ["Mg", "2c", 0, 0, 0.5], ["Mg", "4i", 0.1671, 0, 0.4254], ["Mg", "4i", 0.3159, 0, 0.9836], ["Mg", "4i", 0.4891, 0, 0.7121], ["Pd", "4i", 0.107, 0, 0.8194], ["Pd", "4i", 0.3329, 0, 0.7224]], "relaxed_in": "r²SCAN", "before_relaxation": {"source": "a calculated one from the Alexandria database", "space_group": "C2/m", "cell": {"a": 17.047, "b": 4.437, "c": 10.764, "beta": 124.97}, "sites": [["Sr", "2a", 0, 0, 0], ["Sr", "4i", 0.308, 0, 0.2956], ["Mg", "2c", 0, 0, 0.5], ["Mg", "4i", 0.1686, 0, 0.4261], ["Mg", "4i", 0.3166, 0, 0.9821], ["Mg", "4i", 0.4889, 0, 0.7131], ["Pd", "4i", 0.1086, 0, 0.8202], ["Pd", "4i", 0.3343, 0, 0.7264]]}}, "values": {"formation_energy_eV_per_atom": -0.451, "energy_above_hull_meV_per_atom": 33, "cohesive_energy_eV_per_atom": 2.86, "band_gap_eV": 0.0, "states_at_fermi_level_per_eV_per_atom": 0.45, "unenhanced_sommerfeld_coefficient_mJ_per_K2_per_mol_of_atoms": 1.06, "density_g_per_cm3": 4.34, "volume_Å3_per_atom": 23.48, "magnetic_order": "none", "dimensions_of_bonding": 3, "is_polar": false, "nearest_neighbours_Å": {"Mg–Pd": 2.69, "Sr–Pd": 3.17}, "neighbours": {"Sr1": "6 Pd (2 at 3.30 and 4 at 3.49 Å) and 10 Mg (4 at 3.71, 2 at 3.73 and 4 at 3.74 Å)", "Sr2": "4 Pd (2 at 3.17 and 2 at 3.25 Å) and 10 Mg at 3.32 to 3.70 Å", "Mg1": "2 Pd at 2.80 Å (180° apart), 6 Mg (4 at 3.26 and 2 at 3.33 Å) and 4 Sr at 3.50 Å [distorted cuboctahedron]", "Mg2 and Mg4": "3 Pd at 2.69 to 2.78 Å, 5 Mg at 3.02 to 3.33 Å and 4 Sr at 3.34 to 3.73 Å", "Mg3": "4 Pd (2 at 2.82, 1 at 2.89 and 1 at 2.96 Å), 3 Mg (1 at 3.02 and 2 at 3.30 Å) and 5 Sr (2 at 3.32, 1 at 3.40 and 2 at 3.74 Å)", "Pd1": "6 Mg at 2.76 to 2.89 Å and 3 Sr (2 at 3.25 and 1 at 3.30 Å)", "Pd2": "5 Mg at 2.69 to 2.96 Å and 4 Sr (2 at 3.17 and 2 at 3.49 Å)"}, "lowest_mixture_of_other_formulas": [{"formula": "SrMg2Pd", "space_group": "Cmcm", "share_of_atoms": 0.857, "formation_energy_eV_per_atom": -0.445, "structure_is_from": "the Materials Project"}, {"formula": "MgPd", "space_group": "Pm-3m", "share_of_atoms": 0.143, "formation_energy_eV_per_atom": -0.717, "structure_is_from": "the Materials Project"}], "energy_above_that_mixture_meV_per_atom": 33}, "notes_on_the_results": {"notes": ["The relaxed crystal is itself among the listed phases, one from Alexandria.", "No moments survive from a start with parallel spins."]}, "run_times": {"relaxation_and_ground_state": ["The learned potential PET-MAD, first guess at the structure, which DFT may not use (14 atoms): 12 s on 4 vCPUs (AMD EPYC).", "r²SCAN single point, 2 runs (14 atoms): 16 s (120 k-points, light settings) and 33 s (36 k-points, spin-polarised) on 4 vCPUs (AMD EPYC).", "r²SCAN single point, 2 runs (14 atoms): 13 s (120 k-points, spin-polarised, light settings) and 20 s (288 k-points) on 16 vCPUs (AMD EPYC).", "r²SCAN relaxation, 2 runs (14 atoms, 4 steps): 14 s (120 k-points) and 23 s (288 k-points) on 16 vCPUs (AMD EPYC).", "r²SCAN single point with band energies (14 atoms, 135 k-points, bands at 218 k-points): 28 s on 16 vCPUs (AMD EPYC).", "Together these used 30 vCPU-minutes."]}}